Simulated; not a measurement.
{"formula": "Mg3AgAu", "space_group": "C2/m", "property": "relaxed structure and formation energy", "method": {"name": "r²SCAN", "program": "dft", "known_error": "On alloys and other crystals with few anions or none in our tests, it missed measured formation enthalpies by 0.05 eV per atom and volumes by 1.5% on average. Its competing phases and elements may have used any of our builds. Put on one zero, their energies agreed within 0.13 meV per atom in nine of ten, but about one magnetic run in fifty ended in another state."}, "notes": ["A learned potential took the relaxation's first steps, and DFT finished it. No distortion of lower symmetry was looked for, except any that an order of spins or orbitals brings, so the crystal may be unstable against one.", "The values with spin–orbit coupling rest on a further run, with no atom moved. All the others leave it out.", "The hull is built from a list of measured and predicted phases of these elements, in the same method. Most of those were relaxed by a learned potential and then loosely by DFT, which in a few left the potential's cell as it was.", "In our tests the cohesive energies of 22 transition metals missed by 0.4 eV per atom on average, and a compound carries its elements' errors in proportion.", "The states at the Fermi level are averaged over about 0.1 eV.", "A label such as Mg1 counts that element's sites, in the structure's order.", "The formation energy is relative to hcp Mg, fcc Ag and fcc Au.", "Our list of phases has no other structure of this formula, so none was compared."], "values": {"formation_energy_eV_per_atom": -0.347, "energy_above_hull_meV_per_atom": 45, "cohesive_energy_eV_per_atom": 2.63, "band_gap_eV": 0.0, "states_at_fermi_level_per_eV_per_atom": 0.29, "unenhanced_sommerfeld_coefficient_mJ_per_K2_per_mol_of_atoms": 0.67, "density_g_per_cm3": 6.75, "volume_Å3_per_atom": 18.57, "magnetic_order": "none", "formation_energy_with_spin_orbit_eV_per_atom": -0.353, "band_gap_with_spin_orbit_eV": 0.0, "states_at_fermi_level_with_spin_orbit_per_eV_per_atom": 0.28, "dimensions_of_bonding": 3, "is_polar": false, "nearest_neighbours_Å": {"Mg–Au": 2.75, "Mg–Ag": 2.84}, "neighbours": {"Mg1": "4 Au (2 at 2.87 and 2 at 2.89 Å), 4 Ag (2 at 2.90 and 2 at 2.91 Å) and 5 Mg at 3.09 to 3.37 Å", "Mg2": "2 Au at 2.75 Å, 2 Ag at 2.84 Å and 9 Mg at 3.09 to 3.41 Å", "Mg3": "3 Au (2 at 2.76 and 1 at 3.32 Å), 2 Ag at 2.85 Å and 9 Mg at 3.09 to 3.41 Å", "Ag": "8 Mg at 2.84 to 2.91 Å, 3 Ag (1 at 3.05 and 2 at 3.37 Å) and 2 Au at 3.34 and 3.40 Å", "Au": "9 Mg (8 at 2.75 to 2.89 and 1 at 3.32 Å)"}, "shortest_distances_of_other_pairs_Å": {"Au–Au": 3.37}, "lowest_mixture_of_other_formulas": [{"formula": "Mg2Au", "space_group": "Pnma", "share_of_atoms": 0.6, "formation_energy_eV_per_atom": -0.512}, {"formula": "MgAg", "space_group": "Pm-3m", "share_of_atoms": 0.4, "formation_energy_eV_per_atom": -0.212, "structure_is_by_analogy": true}], "energy_above_that_mixture_meV_per_atom": 45}, "structure": {"cell": {"a": 16.733, "b": 3.369, "c": 6.729, "beta": 101.7}, "sites": [["Mg", "4i", 0.0001, 0, 0.2692], ["Mg", "4i", 0.1882, 0, 0.8476], ["Mg", "4i", 0.1908, 0, 0.342], ["Ag", "4i", 0.4068, 0, 0.9516], ["Au", "4i", 0.3935, 0, 0.4489]], "relaxed_in": "r²SCAN", "before_relaxation": {"source": "a calculated one from the Alexandria database", "space_group": "C2/m", "cell": {"a": 16.748, "b": 3.427, "c": 6.775, "beta": 101.86}, "sites": [["Mg", "4i", 0, 0, 0.2682], ["Mg", "4i", 0.1888, 0, 0.8483], ["Mg", "4i", 0.1918, 0, 0.3417], ["Ag", "4i", 0.406, 0, 0.9512], ["Au", "4i", 0.3932, 0, 0.4497]]}}, "notes_on_the_results": {"notes": ["No lower state came from starting with parallel spins."]}, "run_times": {"relaxation_and_ground_state": ["The learned potential PET-MAD, first guess at the structure, which DFT may not use (10 atoms): 15 s on 4 vCPUs (AMD EPYC).", "r²SCAN single point, 2 runs (10 atoms): 12 s (225 k-points, light settings) and 16 s (60 k-points, spin-polarised) on 4 vCPUs (AMD EPYC).", "r²SCAN single point, 3 runs (10 atoms): from 9 s (225 k-points, spin-polarised, light settings) to 14 s (540 k-points) on 16 vCPUs (AMD EPYC), summing to 33 s.", "r²SCAN relaxation, 2 runs (10 atoms): 10 s (240 k-points, 5 steps) and 30 s (540 k-points, 6 steps) on 16 vCPUs (AMD EPYC).", "r²SCAN single point with band energies (10 atoms, 240 k-points, bands at 333 k-points): 14 s on 16 vCPUs (Intel Xeon).", "r²SCAN single point with density of states (10 atoms, 135 k-points, 1,080-point k-mesh for the density of states): 9 s on 16 vCPUs (Intel Xeon).", "r²SCAN+SOC single point with density of states (10 atoms, 135 k-points, 1,080-point k-mesh for the density of states): 51 s on 16 vCPUs (Intel Xeon).", "Together these used 42 vCPU-minutes."]}}